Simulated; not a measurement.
{"formula": "MnFe2F6", "space_group": "P4_2/mnm", "property": "magnetic ordering temperature, exchange couplings and magnons", "method": {"name": "r²SCAN+U (U = 1.7 eV on Mn and 2.5 eV on Fe) fit to collinear orders' energies, with a classical Monte Carlo", "program": "The DFT code and UppASD 6.0.2", "known_error": "On oxides and fluorides with a U it was mostly too low, and came within a quarter of the measured ordering temperature for 7 of 9 in our first test but only 1 of 11 in a second, where it gave 0.1 to 2 times the measured one, and it was far too high for a ferromagnetic iodide."}, "notes": ["The couplings are from the energies of collinear orders, with the relaxed crystal held. 23 runs were made, in cells of up to 36 atoms. The k-meshes have 24 to 75 points.", "The magnons are from linear spin-wave theory without anisotropy.", "The Curie–Weiss temperature is much rougher than an ordering temperature, and can have the wrong sign where couplings compete.", "A coupling's neighbours are the number of such pairs that an atom of its first site has, on average.", "With a U the couplings and magnons may still be too strong. Classical spins order too low, which can hide that in the temperature.", "The remaining notes are on the crystal's structure and ground state.", "In our tests on five chlorides and bromides, the gap in r²SCAN with a U was up to 1.5 eV too narrow. We have tested no fluoride, whose gap may be several eV too narrow.", "r²SCAN+U can choose the wrong magnetic order, or give one to a crystal that really has none."], "structure": {"cell": {"a": 4.768, "c": 9.95}, "sites": [["Mn", "2a", 0, 0, 0], ["Fe", "4e", 0, 0, 0.3334], ["F", "4f", 0.3071, 0.3071, 0], ["F", "8j", 0.2986, 0.2986, 0.3322]], "relaxed_in": "r²SCAN+U (U = 1.7 eV on Mn and 2.5 eV on Fe)", "starting_structure": "a calculated one from the Alexandria database"}, "values": {"neel_temperature_K": 63, "mean_field_temperature_K": 84, "curie_weiss_temperature_K": -75, "model_keeps_the_order": true, "magnon_bandwidth_meV": 11, "fastest_magnon_speed_km_per_s": 3.3, "slowest_magnon_speed_km_per_s": 2.5, "mean_spins_with_what_they_induce_μB": {"Mn": 5.0, "Fe": 4.0}, "chief_couplings": [{"pair": "Fe–Fe", "distance_Å": 3.32, "neighbours": 1, "spins": "parallel", "J_meV": 0.42}, {"pair": "Fe–Fe", "distance_Å": 3.76, "neighbours": 4, "spins": "opposed", "J_meV": -2.4}, {"pair": "Fe–Fe", "distance_Å": 4.77, "neighbours": 4, "spins": "parallel", "J_meV": -0.02}, {"pair": "Fe–Fe", "distance_Å": 5.81, "neighbours": 4, "spins": "parallel", "J_meV": -0.05}, {"pair": "Fe–Fe", "distance_Å": 6.01, "neighbours": 8, "spins": "opposed", "J_meV": 0.02}, {"pair": "Fe–Fe", "distance_Å": 6.63, "neighbours": 1, "spins": "parallel", "J_meV": -0.02}, {"pair": "Fe–Fe", "distance_Å": 6.74, "neighbours": 2, "spins": "parallel", "J_meV": -0.11}, {"pair": "Mn–Fe", "distance_Å": 3.32, "neighbours": 2, "spins": "parallel", "J_meV": 0.98}, {"pair": "Mn–Fe", "distance_Å": 3.76, "neighbours": 4, "spins": "opposed", "J_meV": -3.38}, {"pair": "Mn–Fe", "distance_Å": 3.76, "neighbours": 4, "spins": "opposed", "J_meV": -2.04}, {"pair": "Mn–Fe", "distance_Å": 5.81, "neighbours": 8, "spins": "parallel", "J_meV": -0.04}, {"pair": "Mn–Fe", "distance_Å": 6.63, "neighbours": 2, "spins": "parallel", "J_meV": -0.04}, {"pair": "Mn–Mn", "distance_Å": 6.01, "neighbours": 8, "spins": "opposed", "J_meV": 0.02}, {"pair": "Mn–Mn", "distance_Å": 6.74, "neighbours": 2, "spins": "parallel", "J_meV": -0.05}]}, "ground_state": {"method": "r²SCAN+U", "program": "dft", "energy_above_hull_meV_per_atom": 2, "magnetic_order": "antiferromagnetic"}, "notes_on_the_results": {"notes": ["They are fitted to E = −Σ J e·e over pairs of unit vectors, so a positive J favours parallel spins. There are 16 couplings, out to 6.7 Å, which take in those of longer bonds. Of the couplings, 1 is too small to tell from none, and taken as none. The fit misses the energies by 0.01 meV per spin, where those energies span 21 meV per spin.", "All of one atom's couplings add up to: Mn +23.0, Fe +21.0 meV. In such a sum each counts as positive where it favours this order. In the model, parallel spins lie 21 meV per spin above this order, with the structure held.", "In the model this order is stable against every small turn, so no spiral, canting or other order lies lower.", "With the same couplings, quantum spins that all had one S would have mean-field and Curie–Weiss temperatures (S + 1)/S times as large as these classical ones. But the model's moments differ in size, and if the real spins do too, no such factor holds."]}, "run_times": {"this_property": ["r²SCAN+U single point, 10 runs (spin-polarised): from 16 s (18 atoms, 75 k-points) to 56 s (36 atoms, 32 k-points) on 4 vCPUs (AMD EPYC), summing to 5.3 min.", "r²SCAN+U single point, 13 runs (36 atoms, spin-polarised): from 11 s to 33 s (both of those: 36 k-points) on 16 vCPUs (AMD EPYC), summing to 4.1 min.", "UppASD, classical Heisenberg Monte Carlo temperature scan with the model's ground state and spin waves (6 spins and 98 couplings per cell, supercells of some thousands of spins): 15 s on 16 vCPUs (Intel Xeon).", "Together these used 91 vCPU-minutes."]}}